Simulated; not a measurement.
{"formula": "CuAlCr4Se8", "space_group": "F-43m", "property": "infrared spectrum", "method": {"name": "r²SCAN, from the harmonic vibrations at Γ and the Born charges, with those charges from Berry phases, and with the electronic permittivity in HSE06", "program": "dft", "known_error": "In our tests of r²SCAN on 200 measured infrared and Raman lines of 41 crystals, half of the frequencies were within 1.6% and nine in ten within 7%, soft ones worst, but no intensity was compared with a measurement; none of those tests was on a magnet."}, "notes": ["By symmetry, the optical modes are 3A1 + 3E, seen in Raman spectra alone; 7T2, seen in both Raman and infrared spectra; and 3T1, seen in neither.", "Only a few kinds of bond are examined in naming a mode's motion, so it may also stretch others.", "The lines are at their harmonic, transverse frequencies. Stability away from Γ wasn't calculated. Intensities are areas, averaged over directions and for a mole of the formula as it's written. A relative one has the largest as 100, and is null where symmetry forbids the line. Only the main shares of the kinetic energy are given.", "The remaining notes are on the crystal's structure and ground state.", "r²SCAN can choose the wrong magnetic order, or give one to a crystal that really has none."], "caution": "The crystal's structure or ground state is in some doubt; see the notes after the results.", "values": {"infrared_active_lines": 7, "strongest_line_cm-1": 338, "its_intensity_km_per_mol": 1351, "total_intensity_km_per_mol": 2699, "highest_polar_longitudinal_frequency_cm-1": 353, "lines": [{"frequency_cm-1": 99, "symmetry": "T1", "relative_intensity": null, "raman_active": false, "kinetic_energy": "Se 72%, Cr 28%"}, {"frequency_cm-1": 101, "symmetry": "T2", "relative_intensity": 1, "raman_active": true, "kinetic_energy": "Cu 54%, Se 37%"}, {"frequency_cm-1": 123, "symmetry": "T2", "relative_intensity": 0, "raman_active": true, "kinetic_energy": "Se 72%"}, {"frequency_cm-1": 141, "symmetry": "T1", "relative_intensity": null, "raman_active": false, "kinetic_energy": "Se 99%"}, {"frequency_cm-1": 147, "symmetry": "E", "relative_intensity": null, "raman_active": true, "kinetic_energy": "Se 100%"}, {"frequency_cm-1": 150, "symmetry": "E", "relative_intensity": null, "raman_active": true, "kinetic_energy": "Se 74%, Cr 26%"}, {"frequency_cm-1": 170, "symmetry": "T2", "relative_intensity": 2, "raman_active": true, "kinetic_energy": "Se 75%, Cu 19%"}, {"frequency_cm-1": 195, "symmetry": "T2", "relative_intensity": 0, "raman_active": true, "kinetic_energy": "Se 81%", "motion": "stretches Cu–Se"}, {"frequency_cm-1": 209, "symmetry": "A1", "relative_intensity": null, "raman_active": true, "kinetic_energy": "Se 90%"}, {"frequency_cm-1": 230, "symmetry": "A1", "relative_intensity": null, "raman_active": true, "kinetic_energy": "Se 100%"}, {"frequency_cm-1": 238, "symmetry": "E", "relative_intensity": null, "raman_active": true, "kinetic_energy": "Cr 74%, Se 26%"}, {"frequency_cm-1": 241, "symmetry": "T1", "relative_intensity": null, "raman_active": false, "kinetic_energy": "Cr 71%, Se 29%"}, {"frequency_cm-1": 263, "symmetry": "T2", "relative_intensity": 73, "raman_active": true, "kinetic_energy": "Cr 73%, Se 25%"}, {"frequency_cm-1": 288, "symmetry": "T2", "relative_intensity": 23, "raman_active": true, "kinetic_energy": "Cr 73%, Se 26%"}, {"frequency_cm-1": 299, "symmetry": "A1", "relative_intensity": null, "raman_active": true, "kinetic_energy": "Cr 90%"}, {"frequency_cm-1": 338, "symmetry": "T2", "relative_intensity": 100, "raman_active": true, "kinetic_energy": "Al 79%, Se 15%", "motion": "stretches Al–Se"}]}, "structure": {"cell": {"a": 10.488}, "sites": [["Cu", "4a", 0, 0, 0], ["Al", "4c", 0.25, 0.25, 0.25], ["Cr", "16e", 0.6287, 0.6287, 0.6287], ["Se", "16e", 0.3827, 0.3827, 0.3827], ["Se", "16e", 0.8671, 0.8671, 0.8671]], "relaxed_in": "r²SCAN", "starting_structure": "a calculated one from the Materials Project"}, "ground_state": {"method": "r²SCAN", "program": "dft", "energy_above_hull_meV_per_atom": 0, "magnetic_order": "ferromagnetic"}, "notes_on_the_results": {"notes": ["The DFT code puts the error of ε∞ from its k-points at 0.12, or 1.3% of its mean, which is within the 5% that we allow. In our tests HSE06's electronic permittivity was 5% below the measured one in MnO, and 7 to 25% below PBEsol+U's in four oxides.", "The Born charges, as means over directions and each element's atoms, are 0.69 for Cu, 2.96 for Al, 2.00 for Cr and −1.46 for Se. A line's dipole needn't follow from the mean Born charges, since their principal values run from 1.51 to 2.99 for Cr and from −2.47 to −0.74 for Se. A flat surface's strongest phonon polariton, at which the permittivity is −1, lies at 351 cm⁻¹.", "The remaining notes are on the crystal's structure and ground state.", "The gap depends on the magnetic order: on the k-points of the final runs in r²SCAN, an order with opposed spins at +2.2 meV per Cr has a gap about 0.4 eV wider than the given order's.", "Without a U, the gap in r²SCAN of a compound with moments on an open d shell can be several times too narrow."]}, "run_times": {"this_property": ["r²SCAN finite-difference Γ-point phonons with their ground state (14 atoms, 5×5×5 k-mesh, spin-polarised): 2.4 min on 16 vCPUs (AMD EPYC).", "r²SCAN single point with Berry-phase polarisation (14 atoms, 5×5×5 k-mesh, spin-polarised): 30 s on 4 vCPUs (AMD EPYC).", "r²SCAN single point with Berry-phase polarisation, 8 runs (14 atoms, 5×5×5 k-mesh, spin-polarised): 19 to 30 s each on 16 vCPUs (AMD EPYC), summing to 3.2 min.", "HSE06 single point (14 atoms, 3×3×3 k-mesh, spin-polarised): 36 s on 16 vCPUs (AMD EPYC).", "HSE06 DFPT permittivity and Born charges with their ground state (14 atoms, 3×3×3 k-mesh, 6×6×6 k-mesh for the field's response in a reduced basis, 2×2×2 k-mesh for the exact exchange in that response, spin-polarised): 24 min on 32 vCPUs (AMD EPYC).", "Together these used 14 vCPU-hours."]}}